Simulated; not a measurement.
{"formula": "Nb5Mo4Fe", "space_group": "P4/mmm", "property": "relaxed structure and formation energy", "method": {"name": "r²SCAN", "program": "dft", "known_error": "On magnetic metals in our tests, it missed measured formation enthalpies by 0.08 eV per atom and volumes by 2% on average. Its competing phases and elements may have used any of our builds. Put on one zero, their energies agreed within 0.13 meV per atom in nine of ten, but about one magnetic run in fifty ended in another state."}, "notes": ["A learned potential took the relaxation's first steps, and DFT finished it. No distortion of lower symmetry was looked for, except any that an order of spins or orbitals brings, so the crystal may be unstable against one.", "The hull is built from a list of measured and predicted phases of these elements, in the same method. Most of those were relaxed by a learned potential and then loosely by DFT, which in a few left the potential's cell as it was.", "In our tests the cohesive energies of 22 transition metals missed by 0.4 eV per atom on average, and a compound carries its elements' errors in proportion.", "The states at the Fermi level are averaged over about 0.1 eV.", "A label such as Nb1 counts that element's sites, in the structure's order.", "The formation energy is relative to bcc Nb, bcc Mo and ferromagnetic bcc Fe.", "Our list of phases has no other structure of this formula, so none was compared.", "r²SCAN puts the magnetic metals Cr, Fe and Co too low in energy beside many of their compounds, so one that has been made can seem unstable, most of all where that element is among its competing phases. In our tests, the formation energies of CoSb, Co₂P, Zr₂Co, HfCo₂, FeGe, FeSi and Cr₃Si lay about 0.1 to 0.2 eV per atom above measured ones, but those of Pt's alloys with Cr or Fe (CrPt₃, FePt, FePt₃ and Fe₃Pt) lay about as far below.", "r²SCAN can give a metal moments that are too large, or that the real one lacks, and can choose the wrong order."], "structure": {"cell": {"a": 3.208, "c": 15.877}, "sites": [["Nb", "1a", 0, 0, 0], ["Nb", "2g", 0, 0, 0.2036], ["Nb", "2g", 0, 0, 0.4044], ["Mo", "2h", 0.5, 0.5, 0.1014], ["Mo", "2h", 0.5, 0.5, 0.3052], ["Fe", "1d", 0.5, 0.5, 0.5]], "relaxed_in": "r²SCAN", "before_relaxation": {"source": "a calculated one from the Alexandria database", "space_group": "P4/mmm", "cell": {"a": 3.22, "c": 15.951}, "sites": [["Nb", "1a", 0, 0, 0], ["Nb", "2g", 0, 0, 0.204], ["Nb", "2g", 0, 0, 0.4053], ["Mo", "2h", 0.5, 0.5, 0.1014], ["Mo", "2h", 0.5, 0.5, 0.3056], ["Fe", "1d", 0.5, 0.5, 0.5]]}}, "values": {"formation_energy_eV_per_atom": -0.08, "energy_above_hull_meV_per_atom": 33, "cohesive_energy_eV_per_atom": 6.01, "band_gap_eV": 0.0, "states_at_fermi_level_per_eV_per_atom": 0.66, "unenhanced_sommerfeld_coefficient_mJ_per_K2_per_mol_of_atoms": 1.55, "density_g_per_cm3": 9.19, "volume_Å3_per_atom": 16.34, "magnetic_order": "ferromagnetic", "kind_of_order_is_decided_in_this_method": true, "net_moment_μB_per_formula_unit": 1.04, "dimensions_of_bonding": 3, "is_polar": false, "nearest_neighbours_Å": {"Nb–Fe": 2.73, "Nb–Mo": 2.76}, "neighbours": {"Nb1": "8 Mo at 2.78 Å and 6 Nb (4 at 3.21 and 2 at 3.23 Å)", "Nb2": "8 Mo (4 at 2.78 and 4 at 2.79 Å) and 6 Nb (1 at 3.19, 4 at 3.21 and 1 at 3.23 Å)", "Nb3": "4 Fe at 2.73 Å, 4 Mo at 2.76 Å and 6 Nb (1 at 3.03, 1 at 3.19 and 4 at 3.21 Å)", "Mo1": "8 Nb (4 at 2.78 and 4 at 2.79 Å) and 6 Mo (4 at 3.21, 1 at 3.22 and 1 at 3.24 Å)", "Mo2": "8 Nb (4 at 2.76 and 4 at 2.78 Å), 1 Fe at 3.09 Å and 5 Mo (4 at 3.21 and 1 at 3.24 Å)", "Fe": "8 Nb at 2.73 Å, 2 Mo at 3.09 Å and 4 Fe at 3.21 Å"}, "lowest_mixture_of_other_formulas": [{"formula": "Nb5Mo4", "space_group": "P-3m1", "share_of_atoms": 0.72, "formation_energy_eV_per_atom": -0.125, "structure_is_by_analogy": true}, {"formula": "NbMo", "space_group": "Pm-3m", "share_of_atoms": 0.16, "formation_energy_eV_per_atom": -0.13, "structure_is_from": "OQMD"}, {"formula": "NbFe5", "space_group": "F-43m", "share_of_atoms": 0.12, "formation_energy_eV_per_atom": -0.019, "structure_is_from": "Alexandria"}], "energy_above_that_mixture_meV_per_atom": 33}, "run_times": {"relaxation_and_ground_state": ["The learned potential PET-OMat, first guess at the structure, which DFT may not use (10 atoms): 11 s on 4 vCPUs (AMD EPYC).", "r²SCAN single point, 3 runs (10 atoms, spin-polarised): from 19 s (50 k-points) to 45 s (256 k-points, light settings) on 4 vCPUs (AMD EPYC), summing to 1.8 min.", "r²SCAN relaxation, 3 runs (spin-polarised): from 13 s (10 atoms, 256 k-points, 5 steps) to 69 s (20 atoms, 256 k-points, 4 steps) on 16 vCPUs (AMD EPYC), summing to 1.7 min.", "r²SCAN single point, 3 runs (10 atoms): from 14 s (256 k-points, light settings) to 37 s (512 k-points, spin-polarised) on 4 vCPUs (AMD EPYC), summing to 70 s.", "r²SCAN single point, 11 runs (spin-polarised): from 10 s (20 atoms, 128 k-points, light settings) to 47 s (40 atoms, 64 k-points, light settings) on 16 vCPUs (AMD EPYC), summing to 3.9 min.", "r²SCAN single point with band energies (10 atoms, 512 k-points, bands at 145 k-points, spin-polarised): 18 s on 16 vCPUs (AMD EPYC).", "Together these used 1.8 vCPU-hours."]}}